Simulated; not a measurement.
{"material": "monolayer MoTe₂ on HfTe₂", "family": "contacts to monolayer semiconductors", "design": {"channel": "MoTe2", "contact": "HfTe2", "face": null}, "system": "monolayer MoTe₂ on HfTe₂", "channel": "MoTe₂", "contact": "HfTe₂", "contact_structure": "1T", "contact_face": "(0001)", "method": "One unstrained sheet on a slab of the contact, relaxed in r²SCAN+rVV10 by our DFT code, with 0.1 eV of Gaussian smearing, from a structure that the learned potential PET-MAD had chosen and relaxed. The free sheet's HSE06 band edges, with spin–orbit shifts from r²SCAN in VASP, are placed by the electrostatic potential at the sheet's innermost atoms. The values are the cells' weighted mean.", "check_against_measurements": {"summary": "Against published spectra of 18 monolayers on clean conductors (such as those of Bruix et al.), hole barriers were 0.20 eV off (root mean square, and 0.64 at worst), and the change from one channel to another 0.13 eV off, while three monolayer transistors' electron barriers (Xing et al. and Liu et al.) were 0.16 to 0.63 eV under the calculated ones. The change from one contact to another is much less sure: in those spectra it was 0.23 eV off, no better than predicting no change (0.20), and in devices, mostly of thicker flakes that were calculated as one sheet, it was 0.34 eV off against 0.42, a gain that rests on one laboratory's series, with only 5 of 14 large calculated changes measured at half their size or more. One more measured contact gave no result, as its relaxation didn't settle. A later comparison, with one spectrum each of MoSSe, WSSe, PtTe₂, phosphorene, arsenene and PbI₂ (such as that of Sakano et al.), was worse: their hole barriers were 0.38 eV off (0.73 for phosphorene), and a change of channel 0.41 eV, against 0.73 for predicting none. Beyond those, only the dichalcogenides of Mo and W, PtSe₂, InSe and GaSe were compared. The other properties, the metallic compounds and most of the other contacts weren't.", "properties": {"electron barrier": {"bar": "missed, with an error of 0.23 eV in a change of contact in spectra, against 0.20 for predicting no change, though it met the bar in devices and, over all the spectra, for a change of channel", "least_change_taken_as_resolved": "0.45 eV"}, "hole barrier": {"bar": "missed, with an error of 0.23 eV in a change of contact in spectra, against 0.20 for predicting no change, though it met the bar in devices and, over all the spectra, for a change of channel", "least_change_taken_as_resolved": "0.45 eV"}}, "failed": {"a barrier's change between two contacts, against spectra": "an error in a change of 0.23 eV, against a bar of 0.40 and 0.20 for predicting no change, though it beat that against devices"}}, "limits": "This is an ideal, clean and static contact to an undoped sheet, unlike a metal that is evaporated straight onto one. The free sheet's edges are moved rigidly, which leaves out the contact's screening of the gap and the mixing of their states. Barriers read from transistors can be far lower. Only pure Fe, Co and Ni have spin, and no charge density wave is looked for. The sheet can shift one thin slab's work function by up to about 0.3 eV.", "definitions": "The electron barrier is the sheet's conduction edge less the Fermi level, and the hole barrier the Fermi level less its valence edge. The spacing is between the two facing planes of atoms. The work of separation parts the two without letting either relax.", "free_sheet": {"structure": "2H", "lattice_A": [3.539, 3.539], "ionisation_energy_eV": 5.079, "electron_affinity_eV": 3.703}, "values": {"electron_barrier_eV": 1.072, "hole_barrier_eV": 0.304, "work_function_of_slab_underside_eV": 4.876, "vacuum_level_change_on_adding_sheet_eV": -0.098, "rigid_work_of_separation_J_per_m2": 0.264, "spacing_between_outer_planes_A": 3.761}, "cells": [{"contact_thickness": "2 layers", "contact_strains": [0.0093, 0.0093], "area_A2": 97.61, "weight": 0.573, "values": {"electron_barrier_eV": 1.094, "hole_barrier_eV": 0.282, "work_function_of_slab_underside_eV": 4.9, "vacuum_level_change_on_adding_sheet_eV": -0.1, "rigid_work_of_separation_J_per_m2": 0.261, "spacing_between_outer_planes_A": 3.765}, "largest_force_eV_per_A": 0.005, "structure_from_learned_potential": {"cell_A": [[10.616, 0.0, 0.0], [-5.308, 9.194, 0.0], [0.0, 0.0, 31.685]], "symbols": ["Mo", "Te", "Te", "Mo", "Te", "Te", "Mo", "Te", "Te", "Mo", "Te", "Te", "Mo", "Te", "Te", "Mo", "Te", "Te", "Mo", "Te", "Te", "Mo", "Te", "Te", "Mo", "Te", "Te", "Te", "Te", "Te", "Te", "Te", "Te", "Te", "Hf", "Hf", "Hf", "Hf", "Hf", "Hf", "Hf", "Te", "Te", "Te", "Te", "Te", "Te", "Te", "Te", "Te", "Te", "Te", "Te", "Te", "Te", "Hf", "Hf", "Hf", "Hf", "Hf", "Hf", "Hf", "Te", "Te", "Te", "Te", "Te", "Te", "Te"], "positions_A": [[5.362, 2.448, 22.893], [5.366, 4.494, 24.68], [5.369, 4.485, 21.089], [3.598, 5.52, 22.884], [3.592, 7.559, 24.677], [3.593, 7.559, 21.072], [1.818, 8.574, 22.882], [1.824, 10.616, 24.678], [1.817, 10.612, 21.084], [8.894, 2.454, 22.881], [8.9, 4.493, 24.674], [8.901, 4.493, 21.072], [7.132, 5.518, 22.88], [7.123, 7.558, 24.677], [7.122, 7.565, 21.081], [5.355, 8.587, 22.881], [5.355, 10.626, 24.678], [5.36, 10.635, 21.083], [12.434, 2.46, 22.891], [12.44, 4.501, 24.679], [12.451, 4.501, 21.086], [10.667, 5.517, 22.879], [10.666, 7.555, 24.677], [10.66, 7.559, 21.081], [8.892, 8.579, 22.888], [8.896, 10.622, 24.685], [8.895, 10.627, 21.106], [0.004, 0.009, 17.359], [3.795, 1.328, 17.328], [0.748, 3.944, 17.35], [-2.268, 6.58, 17.354], [7.579, 2.655, 17.353], [4.54, 5.27, 17.353], [1.517, 7.898, 17.362], [1.517, 1.755, 15.614], [5.31, 3.082, 15.613], [2.274, 5.7, 15.625], [-0.747, 8.326, 15.616], [-1.514, 4.387, 15.614], [6.071, 7.014, 15.625], [8.346, 0.449, 15.631], [-0.761, 2.199, 13.893], [3.028, 3.521, 13.893], [0.003, 6.144, 13.89], [-3.032, 8.765, 13.893], [6.823, 4.837, 13.89], [3.79, 7.46, 13.903], [6.074, 0.892, 13.896], [0.0, 0.0, 10.464], [3.792, 1.313, 10.464], [0.758, 3.94, 10.464], [-2.275, 6.567, 10.464], [7.583, 2.627, 10.464], [4.55, 5.254, 10.464], [1.517, 7.881, 10.464], [1.517, 1.751, 8.735], [5.308, 3.065, 8.735], [2.275, 5.692, 8.735], [-0.758, 8.318, 8.735], [-1.517, 4.378, 8.735], [6.066, 7.005, 8.735], [8.341, 0.438, 8.735], [-0.758, 2.189, 7.0], [3.033, 3.502, 7.0], [0.0, 6.129, 7.0], [-3.033, 8.756, 7.0], [6.825, 4.816, 7.0], [3.792, 7.443, 7.0], [6.066, 0.876, 7.0]]}, "structure_after_dft": {"cell_A": [[10.616, 0.0, 0.0], [-5.308, 9.194, 0.0], [0.0, 0.0, 31.685]], "symbols": ["Mo", "Te", "Te", "Mo", "Te", "Te", "Mo", "Te", "Te", "Mo", "Te", "Te", "Mo", "Te", "Te", "Mo", "Te", "Te", "Mo", "Te", "Te", "Mo", "Te", "Te", "Mo", "Te", "Te", "Te", "Te", "Te", "Te", "Te", "Te", "Te", "Hf", "Hf", "Hf", "Hf", "Hf", "Hf", "Hf", "Te", "Te", "Te", "Te", "Te", "Te", "Te", "Te", "Te", "Te", "Te", "Te", "Te", "Te", "Hf", "Hf", "Hf", "Hf", "Hf", "Hf", "Hf", "Te", "Te", "Te", "Te", "Te", "Te", "Te"], "positions_A": [[5.363, 2.446, 22.864], [5.369, 4.496, 24.649], [5.372, 4.483, 21.064], [3.603, 5.518, 22.852], [3.593, 7.56, 24.644], [3.594, 7.557, 21.044], [1.819, 8.57, 22.849], [1.824, 10.612, 24.648], [1.812, 10.61, 21.058], [8.892, 2.451, 22.848], [8.9, 4.494, 24.642], [8.9, 4.493, 21.046], [7.135, 5.519, 22.849], [7.121, 7.56, 24.646], [7.123, 7.568, 21.053], [5.355, 8.588, 22.847], [5.352, 10.628, 24.647], [5.359, 10.638, 21.056], [12.433, 2.46, 22.862], [12.442, 4.504, 24.648], [12.452, 4.5, 21.061], [10.669, 5.514, 22.848], [10.666, 7.553, 24.646], [10.656, 7.556, 21.054], [8.892, 8.578, 22.859], [8.894, 10.623, 24.656], [8.893, 10.627, 21.084], [0.003, -0.004, 17.303], [3.798, 1.316, 17.272], [0.746, 3.941, 17.289], [-2.267, 6.566, 17.295], [7.589, 2.646, 17.294], [4.541, 5.266, 17.294], [1.521, 7.889, 17.303], [1.513, 1.755, 15.567], [5.31, 3.076, 15.566], [2.272, 5.698, 15.567], [-0.754, 8.32, 15.562], [-1.518, 4.385, 15.55], [6.068, 7.011, 15.567], [8.342, 0.444, 15.574], [-0.758, 2.188, 13.834], [3.031, 3.509, 13.84], [0.004, 6.137, 13.83], [-3.034, 8.758, 13.838], [6.821, 4.824, 13.831], [3.791, 7.45, 13.842], [6.073, 0.882, 13.84], [0.0, 0.0, 10.556], [3.792, 1.313, 10.556], [0.758, 3.94, 10.556], [-2.275, 6.567, 10.556], [7.583, 2.627, 10.556], [4.55, 5.254, 10.556], [1.517, 7.881, 10.556], [1.517, 1.751, 8.83], [5.308, 3.065, 8.83], [2.275, 5.692, 8.83], [-0.758, 8.318, 8.83], [-1.517, 4.378, 8.83], [6.066, 7.005, 8.83], [8.341, 0.438, 8.83], [-0.758, 2.189, 7.099], [3.033, 3.502, 7.099], [0.0, 6.129, 7.099], [-3.033, 8.756, 7.099], [6.825, 4.816, 7.099], [3.792, 7.443, 7.099], [6.066, 0.876, 7.099]]}}, {"contact_thickness": "2 layers", "contact_strains": [-0.0125, -0.0125], "area_A2": 173.52, "weight": 0.427, "values": {"electron_barrier_eV": 1.042, "hole_barrier_eV": 0.334, "work_function_of_slab_underside_eV": 4.845, "vacuum_level_change_on_adding_sheet_eV": -0.096, "rigid_work_of_separation_J_per_m2": 0.27, "spacing_between_outer_planes_A": 3.754}, "largest_force_eV_per_A": 0.006, "structure_from_learned_potential": {"cell_A": [[14.155, 0.0, 0.0], [-7.078, 12.259, 0.0], [0.0, 0.0, 31.888]], "symbols": ["Mo", "Te", "Te", "Mo", "Te", "Te", "Mo", "Te", "Te", "Mo", "Te", "Te", "Mo", "Te", "Te", "Mo", "Te", "Te", "Mo", "Te", "Te", "Mo", "Te", "Te", "Mo", "Te", "Te", "Mo", "Te", "Te", "Mo", "Te", "Te", "Mo", "Te", "Te", "Mo", "Te", "Te", "Mo", "Te", "Te", "Mo", "Te", "Te", "Mo", "Te", "Te", "Te", "Te", "Te", "Te", "Te", "Te", "Te", "Te", "Te", "Te", "Te", "Te", "Te", "Hf", "Hf", "Hf", "Hf", "Hf", "Hf", "Hf", "Hf", "Hf", "Hf", "Hf", "Hf", "Hf", "Te", "Te", "Te", "Te", "Te", "Te", "Te", "Te", "Te", "Te", "Te", "Te", "Te", "Te", "Te", "Te", "Te", "Te", "Te", "Te", "Te", "Te", "Te", "Te", "Te", "Te", "Hf", "Hf", "Hf", "Hf", "Hf", "Hf", "Hf", "Hf", "Hf", "Hf", "Hf", "Hf", "Hf", "Te", "Te", "Te", "Te", "Te", "Te", "Te", "Te", "Te", "Te", "Te", "Te", "Te"], "positions_A": [[1.078, 11.465, 23.094], [1.088, 13.518, 24.872], [1.083, 13.495, 21.285], [-0.683, 14.538, 23.075], [-0.687, 16.587, 24.85], [-0.68, 16.568, 21.251], [-2.458, 17.598, 23.048], [-2.457, 19.635, 24.846], [-2.47, 19.639, 21.245], [-4.237, 20.655, 23.065], [-4.22, 22.694, 24.868], [-4.246, 22.696, 21.279], [4.613, 11.466, 23.058], [4.625, 13.51, 24.846], [4.614, 13.499, 21.247], [2.853, 14.531, 23.06], [2.848, 16.579, 24.844], [2.848, 16.571, 21.25], [1.079, 17.604, 23.048], [1.07, 19.641, 24.846], [1.08, 19.651, 21.245], [-0.697, 20.664, 23.046], [-0.693, 22.702, 24.846], [-0.694, 22.709, 21.251], [8.15, 11.478, 23.056], [8.151, 13.519, 24.844], [8.167, 13.517, 21.246], [6.385, 14.535, 23.041], [6.382, 16.572, 24.838], [6.379, 16.581, 21.24], [4.612, 17.602, 23.05], [4.603, 19.634, 24.86], [4.608, 19.659, 21.268], [2.838, 20.673, 23.064], [2.833, 22.709, 24.866], [2.856, 22.724, 21.276], [11.692, 11.478, 23.092], [11.693, 13.526, 24.871], [11.713, 13.512, 21.283], [9.926, 14.54, 23.058], [9.925, 16.581, 24.843], [9.928, 16.578, 21.248], [8.149, 17.597, 23.05], [8.154, 19.628, 24.86], [8.136, 19.648, 21.269], [6.376, 20.663, 23.083], [6.382, 22.702, 24.888], [6.383, 22.711, 21.306], [-0.003, 0.001, 17.536], [3.803, 0.93, 17.523], [1.093, 3.77, 17.536], [-1.611, 6.603, 17.528], [-4.343, 9.42, 17.53], [7.612, 1.892, 17.524], [4.894, 4.715, 17.546], [2.19, 7.557, 17.532], [-0.536, 10.377, 17.506], [11.436, 2.84, 17.534], [8.716, 5.658, 17.547], [5.995, 8.494, 17.548], [3.267, 11.336, 17.525], [1.635, 1.562, 15.759], [5.44, 2.51, 15.761], [2.732, 5.342, 15.767], [0.019, 8.171, 15.749], [-2.717, 10.99, 15.747], [9.257, 3.459, 15.764], [6.539, 6.283, 15.778], [3.825, 9.121, 15.764], [1.094, 11.95, 15.746], [-1.077, 4.398, 15.759], [-3.798, 7.219, 15.765], [7.632, 10.049, 15.768], [11.983, 0.632, 15.758], [-0.54, 2.205, 13.988], [3.265, 3.15, 13.993], [0.556, 5.973, 13.988], [-2.172, 8.795, 13.985], [-4.902, 11.627, 13.988], [7.074, 4.096, 14.0], [4.366, 6.921, 14.002], [1.649, 9.751, 13.985], [5.986, 0.322, 13.983], [10.892, 5.03, 13.993], [8.17, 7.854, 14.002], [5.456, 10.692, 13.995], [9.804, 1.271, 13.986], [0.0, 0.0, 10.543], [3.811, 0.943, 10.543], [1.089, 3.772, 10.543], [-1.633, 6.601, 10.543], [-4.355, 9.43, 10.543], [7.622, 1.886, 10.543], [4.9, 4.715, 10.543], [2.178, 7.544, 10.543], [-0.544, 10.373, 10.543], [11.433, 2.829, 10.543], [8.711, 5.658, 10.543], [5.989, 8.487, 10.543], [3.267, 11.316, 10.543], [1.633, 1.572, 8.774], [5.444, 2.515, 8.774], [2.722, 5.344, 8.774], [0.0, 8.172, 8.774], [-2.722, 11.001, 8.774], [9.255, 3.458, 8.774], [6.533, 6.286, 8.774], [3.811, 9.116, 8.774], [1.089, 11.944, 8.774], [-1.089, 4.401, 8.774], [-3.811, 7.23, 8.774], [7.622, 10.058, 8.774], [11.977, 0.629, 8.774], [-0.544, 2.2, 7.0], [3.267, 3.143, 7.0], [0.544, 5.972, 7.0], [-2.178, 8.801, 7.0], [-4.9, 11.63, 7.0], [7.078, 4.086, 7.0], [4.355, 6.915, 7.0], [1.633, 9.744, 7.0], [5.989, 0.314, 7.0], [10.889, 5.029, 7.0], [8.166, 7.858, 7.0], [5.444, 10.687, 7.0], [9.8, 1.257, 7.0]]}, "structure_after_dft": {"cell_A": [[14.155, 0.0, 0.0], [-7.078, 12.259, 0.0], [0.0, 0.0, 31.888]], "symbols": ["Mo", "Te", "Te", "Mo", "Te", "Te", "Mo", "Te", "Te", "Mo", "Te", "Te", "Mo", "Te", "Te", "Mo", "Te", "Te", "Mo", "Te", "Te", "Mo", "Te", "Te", "Mo", "Te", "Te", "Mo", "Te", "Te", "Mo", "Te", "Te", "Mo", "Te", "Te", "Mo", "Te", "Te", "Mo", "Te", "Te", "Mo", "Te", "Te", "Mo", "Te", "Te", "Te", "Te", "Te", "Te", "Te", "Te", "Te", "Te", "Te", "Te", "Te", "Te", "Te", "Hf", "Hf", "Hf", "Hf", "Hf", "Hf", "Hf", "Hf", "Hf", "Hf", "Hf", "Hf", "Hf", "Te", "Te", "Te", "Te", "Te", "Te", "Te", "Te", "Te", "Te", "Te", "Te", "Te", "Te", "Te", "Te", "Te", "Te", "Te", "Te", "Te", "Te", "Te", "Te", "Te", "Te", "Hf", "Hf", "Hf", "Hf", "Hf", "Hf", "Hf", "Hf", "Hf", "Hf", "Hf", "Hf", "Hf", "Te", "Te", "Te", "Te", "Te", "Te", "Te", "Te", "Te", "Te", "Te", "Te", "Te"], "positions_A": [[1.079, 11.461, 23.05], [1.093, 13.517, 24.828], [1.088, 13.491, 21.245], [-0.675, 14.536, 23.03], [-0.682, 16.59, 24.804], [-0.676, 16.566, 21.211], [-2.456, 17.592, 23.001], [-2.458, 19.631, 24.799], [-2.475, 19.634, 21.204], [-4.24, 20.646, 23.02], [-4.222, 22.688, 24.823], [-4.251, 22.688, 21.238], [4.61, 11.46, 23.012], [4.624, 13.507, 24.803], [4.614, 13.498, 21.211], [2.856, 14.532, 23.016], [2.847, 16.582, 24.801], [2.852, 16.573, 21.208], [1.084, 17.605, 23.001], [1.065, 19.645, 24.798], [1.077, 19.655, 21.202], [-0.701, 20.662, 22.998], [-0.696, 22.7, 24.8], [-0.699, 22.709, 21.206], [8.146, 11.478, 23.011], [8.151, 13.521, 24.802], [8.164, 13.52, 21.21], [6.384, 14.534, 23.0], [6.379, 16.574, 24.798], [6.377, 16.581, 21.205], [4.612, 17.604, 23.007], [4.595, 19.639, 24.816], [4.604, 19.663, 21.229], [2.835, 20.678, 23.018], [2.828, 22.715, 24.82], [2.853, 22.732, 21.235], [11.692, 11.48, 23.048], [11.697, 13.531, 24.826], [11.716, 13.514, 21.243], [9.93, 14.538, 23.014], [9.928, 16.581, 24.801], [9.927, 16.574, 21.207], [8.15, 17.592, 23.008], [8.15, 19.625, 24.818], [8.129, 19.642, 21.231], [6.373, 20.662, 23.041], [6.38, 22.704, 24.843], [6.379, 22.711, 21.268], [-0.001, 0.002, 17.47], [3.796, 0.934, 17.456], [1.088, 3.768, 17.469], [-1.616, 6.59, 17.462], [-4.349, 9.414, 17.467], [7.611, 1.895, 17.459], [4.89, 4.715, 17.483], [2.192, 7.551, 17.468], [-0.537, 10.372, 17.443], [11.436, 2.836, 17.467], [8.714, 5.653, 17.484], [5.996, 8.492, 17.49], [3.273, 11.336, 17.461], [1.628, 1.569, 15.692], [5.435, 2.517, 15.702], [2.725, 5.344, 15.704], [0.012, 8.17, 15.694], [-2.724, 10.994, 15.694], [9.254, 3.463, 15.702], [6.533, 6.288, 15.721], [3.821, 9.123, 15.709], [1.091, 11.953, 15.693], [-1.083, 4.399, 15.691], [-3.805, 7.221, 15.705], [7.624, 10.055, 15.708], [11.981, 0.637, 15.694], [-0.543, 2.201, 13.923], [3.264, 3.148, 13.933], [0.553, 5.971, 13.93], [-2.175, 8.792, 13.934], [-4.903, 11.623, 13.933], [7.072, 4.094, 13.944], [4.364, 6.919, 13.947], [1.646, 9.747, 13.935], [5.985, 0.318, 13.933], [10.888, 5.027, 13.932], [8.166, 7.851, 13.947], [5.452, 10.687, 13.938], [9.801, 1.266, 13.93], [0.0, 0.0, 10.649], [3.811, 0.943, 10.649], [1.089, 3.772, 10.649], [-1.633, 6.601, 10.649], [-4.355, 9.43, 10.649], [7.622, 1.886, 10.649], [4.9, 4.715, 10.649], [2.178, 7.544, 10.649], [-0.544, 10.373, 10.649], [11.433, 2.829, 10.649], [8.711, 5.658, 10.649], [5.989, 8.487, 10.649], [3.267, 11.316, 10.649], [1.633, 1.572, 8.886], [5.444, 2.515, 8.886], [2.722, 5.344, 8.886], [0.0, 8.172, 8.886], [-2.722, 11.001, 8.886], [9.255, 3.458, 8.886], [6.533, 6.286, 8.886], [3.811, 9.116, 8.886], [1.089, 11.944, 8.886], [-1.089, 4.401, 8.886], [-3.811, 7.23, 8.886], [7.622, 10.058, 8.886], [11.977, 0.629, 8.886], [-0.544, 2.2, 7.117], [3.267, 3.143, 7.117], [0.544, 5.972, 7.117], [-2.178, 8.801, 7.117], [-4.9, 11.63, 7.117], [7.078, 4.086, 7.117], [4.355, 6.915, 7.117], [1.633, 9.744, 7.117], [5.989, 0.314, 7.117], [10.889, 5.029, 7.117], [8.166, 7.858, 7.117], [5.444, 10.687, 7.117], [9.8, 1.257, 7.117]]}}], "run_times": ["starting structure from the learned potential PET-MAD, 2 runs (69 to 126 atoms): 30 to 53 s each on 16 vCPUs (AMD EPYC, Intel Xeon).", "r²SCAN+rVV10 relaxation in our DFT code (69 atoms): 1,333 s on 16 vCPUs (Intel Xeon).", "r²SCAN+rVV10 single point in our DFT code, 2 runs (69 to 126 atoms): 121 to 275 s each on 60 vCPUs (AMD EPYC).", "r²SCAN+rVV10 single points on the whole and its two parts in our DFT code (69 atoms): 128 s on 16 vCPUs (AMD EPYC).", "r²SCAN+rVV10 relaxation in our DFT code (126 atoms): 1,973 s on 60 vCPUs (AMD EPYC).", "r²SCAN+rVV10 single points on the whole and its two parts in our DFT code (126 atoms): 233 s on 60 vCPUs (AMD EPYC)."]}